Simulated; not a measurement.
{"formula": "La4ZnIn3", "space_group": "P4/mmm", "property": "surface energy and work function", "of": {"face": "(0 0 1)", "terminations": ["La, with Zn at 1.77 Å beneath it as cut", "In, with La at 2.14 Å, In at 4.24 Å, La at 6.35 Å and In at 8.49 Å beneath it as cut"]}, "method": {"name": "r²SCAN on a slab", "program": "dft", "known_error": "In our r²SCAN tests, work functions were 0.2 eV too low on average and up to 0.7 (37 faces of 16 crystals), and five elements' mean surface energies within 21% of measurement; compounds' are untested."}, "notes": ["The surface stress is rough: in our test on one face of a metal, it went from 0.8 to 1.9 N/m with the mesh and the thickness.", "The cut breaks 27.1 La–In (3.42 Å) bonds per nm², for the two new faces together.", "The slab's two sides differ, so its energy and stress are their means, and any pair of numbers is in the order of the terminations.", "The slab is bare and stoichiometric. A learned potential (PET-OMat) chose its cut and starting positions, from which r²SCAN relaxed it, with its middle held. A reconstruction may have been missed, and no other thickness was tried."], "values": {"mean_surface_energy_J_per_m2": 1.09, "work_function_eV": [2.91, 3.92], "mean_tensile_surface_stress_averaged_over_directions_N_per_m": 0.4, "outer_atoms_move_out_from_slab_middle_A": [{"La": -0.13}, {"In": -0.23}]}, "structure": {"cell": {"a": 3.839, "c": 16.189}, "sites": [["La", "2g", 0, 0, 0.1095], ["La", "2g", 0, 0, 0.3698], ["Zn", "1c", 0.5, 0.5, 0], ["In", "1d", 0.5, 0.5, 0.5], ["In", "2h", 0.5, 0.5, 0.2378]], "relaxed_in": "r²SCAN", "starting_structure": "a calculated one from the Alexandria database", "slab": {"atoms": 8, "thickness_A": 16.2, "surface_cell": {"a": 3.84, "b": 3.84, "gamma": 90.0}}}, "ground_state": {"method": "r²SCAN", "program": "dft", "energy_above_hull_meV_per_atom": 18, "magnetic_order": "none"}, "notes_on_the_results": {"notes": ["Another cut of this face gives 1.14 J/m², as the mean of its two sides."]}, "run_times": {"this_property": ["The learned potential PET-OMat, first guess at the structure, which DFT may not use (8 atoms): 8 s on 4 vCPUs (AMD EPYC).", "The learned potential PET-OMat, screening and relaxations of candidate slabs, 3 runs (at most 112 atoms): from 32 s (1 face) to 5.5 min (15 faces) on 16 vCPUs (AMD EPYC), summing to 6.8 min.", "r²SCAN relaxation in a fixed cell, 6 runs (cell with vacuum): from 13 s (8 atoms, 100 k-points, 4 steps) to 1.8 min (24 atoms, 30 k-points, 5 steps) on 16 vCPUs (Intel Xeon), summing to 5.5 min.", "r²SCAN single point, 6 runs: from 10 s (8 atoms, 1,125 k-points) to 2.2 min (24 atoms, 60 k-points, cell with vacuum) on 16 vCPUs (Intel Xeon), summing to 7.2 min.", "r²SCAN single point, 3 runs (8 atoms): from 41 s (225 k-points, cell with vacuum) to 1.7 min (960 k-points) on 4 vCPUs (Intel Xeon), summing to 3.1 min.", "Together these used 5.4 vCPU-hours.", "These runs were for 6 cuts of its faces together."]}}